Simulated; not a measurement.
{"property": "capture of carriers at a defect's level", "host": "monoclinic HfO₂", "formula": "HfO2", "space_group": "P2_1/c", "defect": "In on a site of Hf next to Sn on a site of Hf", "symbol": "In_Hf–Sn_Hf", "level": "(+1/0)", "series": ["Capture at the levels of In_Hf–Sn_Hf in monoclinic HfO₂", "Capture at the (+1/0) level of In_Hf in monoclinic HfO₂, alone and with a neighbouring defect", "Capture at the (+1/0) level of Sn_Hf in monoclinic HfO₂, alone and with a neighbouring defect"], "method": "Every value is calculated by DFT, and not measured, in our plane-wave PAW DFT code. Each is under its method's name: the screened hybrid HSE06; DD-r²SCAN, which is r²SCAN with a share of 1/ε∞ = 0.22 of unscreened exact exchange; the middle-range hybrid HISS; or plain r²SCAN, whose gap is too narrow. The cell has 144 sites, on r²SCAN's lattice, with one mean-value k-point and smooth cutoffs centred on 510 eV (HSE06 and HISS) and 540 eV (DD-r²SCAN and r²SCAN). Each charge's start came from a search of many sites, shapes and spins in r²SCAN and HSE06, on an earlier build. HSE06 relaxed those starts. To find two states that a downhill path joins, one charge's structure is then given the other charge and relaxed. Each method relaxed both states at those spins, and followed each along the line through the minima, with closed shells kept unpolarised. Lower electronic states were searched for at both minima's structures, and not at the other points. The points take a looser SCF tolerance than the default, which moved a test's energy by under 0.2 meV. Where the carrier leaves its orbital on the defect, the difference of the two curves is extended as a straight line. Levels have Kumagai and Oba's correction (Phys. Rev. B 89, 195205), and count from that method's own band edges. The ions beyond the cell are added, as a second vibration that a point charge displaces, to the relaxation energies, Huang–Rhys factors, light, barriers and cross-sections. Cross-sections follow Alkauskas, Yan and Van de Walle (Phys. Rev. B 90, 075202), on each method's anharmonic curves. All take HSE06's electron–phonon coupling with the bands within 26 meV of the edge, uncorrected for the cell's charge, and a point charge's Sommerfeld factor at HSE06's harmonic mean mass. That analysis is by our own code. There is no spin–orbit coupling, dispersion term, vibrational entropy or narrowing of the gap by vibrations.", "lab_check": {"result": "This kind missed most of the marks that were set before it was compared with measurements. Only its levels passed. The figures are HSE06's, mostly for Si, Ge and GaN, and no gate oxide or silicon nitride was checked.", "levels": "Passed in HSE06 and DD-r²SCAN, and missed in the other two. 55 of 57 were found, and missed by 0.13 eV on average (10% of the gap), and by up to 0.67. DD-r²SCAN's missed by 0.13, HISS's by 0.18 and r²SCAN's by 0.28. Differences within a host missed by 0.14 eV, which is 90% of their mean size, though those over 0.2 eV had the right sign in 93% of pairs. The only three in oxides (Ga₂O₃ and ZnO) were all about 0.4 eV too shallow (34 to 71% of their depth). HSE06's gaps of GaN and AlN are 8% too narrow, and the other hybrids' 5 to 16% too wide. Oxides' gaps may be further off.", "relaxation_energies": "Missed. 20 were too large by 0.17 eV on average (53% of the measured mean), as an offset and not a factor, and the other hybrids' were larger still. In GaN about 0.07 eV of that comes from how the measured ones are defined. Changes within a host were good to 28%, and those over 0.1 eV had the right sign in 96% of pairs. Ten phonon energies were 37% too low, largely as they leave out the ions beyond the cell.", "light": "Missed. All 16 energies were too low, by 0.45 eV on average (17%; DD-r²SCAN's missed by 12% and HISS's by 11%) and by up to 1.3 in ZnO, though changes over 0.2 eV within a host all had the right sign. Ten widths in GaN were within 11% on average, but their order was unreliable.", "cross_sections": "Missed badly. 30 of 44 got a value. The 16 that release under three times their relaxation energy were off by a median factor of 10, and by up to 10⁵. The other 14 were off by a median factor of about 6,000, and by up to 10¹⁰ or more, nearly all too low, as were all 7 at attractive centres.", "barriers": "Missed. The cross-sections' own had a value for only 11, which missed by 0.02 eV on average, or as much as their size. Of the 16 classical barriers on the curves, 8 were under 0.1 eV, and the rest were 0.12 to 2.3 eV. So a high barrier or a small cross-section here doesn't show that the real capture is slow."}, "known_error": "A random sample, of 69 levels of 25 defects, was repeated in HSE06 in a cell about twice as large, at one k-point. In gaps over 2 eV the levels moved by 0.3% of the gap on average, the relaxation energies by 1.5% of their mean and the barriers by 5% of theirs. In narrower gaps those were 1.3%, 7% and 27%, the last mostly in a few cases. Cross-sections typically moved under twofold, but at worst by over 10⁵ (in Ge). By the later, fuller set of those repeats, about one in nine distances between the minima, and one in seven Huang–Rhys factors, moved by 10% or more. Searching 26 crossings in all coordinates changed their barriers by about 20% of their mean, and lowered 5 by over 0.1 eV. In a small cell, VASP's HSE06 repeated 172 sums of the two relaxation energies to 0.3% of their mean in the wider gaps, and to 0.5% in the narrower. In one more it ended in another electronic state, and was 55% higher. A barrier that rests on an extended curve is rough. Searching 61 defects again, with three times the random moves, found a lower state at 7 of their 183 stable charges (4%).", "definitions": "Q is the mass-weighted distance along the straight line from the higher charge's minimum (x = 0) to the lower's (x = 1). A charge's relaxation energy is its energy at the other's structure above its own minimum. Its phonon energy is from the cell's curvature along Q about that minimum, and its Huang–Rhys factor counts the phonons in its relaxation. A barrier on the curves is the least classical energy at which the two states meet, with the carrier at its band's edge. Tunnelling or a crossing off the line can make a real activation energy far lower, and a repulsive centre's field adds to it. Marcus's is (released − λ)²/4λ, for the mean relaxation energy λ, where the two are within twofold. A capture is inverted if it releases more than the final charge's relaxation energy. Light's energies are vertical ones, between the level and that band's edge. They're given where they lie in the gap and both charges keep the carrier on the defect, and don't show that it glows. A width is at half height, for a Gaussian. It takes one vibration along the line for all those in the cell, and so is narrower than they would give wherever soft and stiff ones both take part. A cross-section is for direct capture by many phonons alone, into one final structure, and is the coefficient over √(3kT/m), with the density-of-states mass. It leaves out capture through excited or hydrogen-like states, other vibrations, Auger capture and light, so a real one can be far larger. The carrier is taken to be in its band, though many oxides trap holes by themselves. A host's atom between the sites, with an empty site beside it, has sometimes just swung aside by about 1 Å, with its bonds whole. A small v is a vacancy.", "notes_with_values_in_HSE06_unless_they_name_another_method": ["In this host HSE06 traps a hole with no defect, about 0.11 eV from its band's edge. So a defect binds one only by as much as its level is deeper than that.", "Some of these results are doubtful; see the notes after them."], "band_gap_eV": {"HSE06": 5.72, "DD-r²SCAN": 6.58, "HISS": 6.58, "r²SCAN": 4.59}, "level_above_valence_band_eV": {"HSE06": 0.38, "DD-r²SCAN": 0.84, "HISS": 0.84}, "distance_between_the_minima_u½Å": {"HSE06": 3.23, "DD-r²SCAN": 3.93, "HISS": 3.92}, "longest_move_of_an_atom_Å": {"HSE06": 0.17, "DD-r²SCAN": 0.17, "HISS": 0.17}, "part_of_each_relaxation_energy_from_ions_beyond_the_cell_eV": 0.28, "states": [{"charge": 1, "net_spin_μB": 2, "structure_in_HSE06": "One In lies on a 7-fold site of Hf, with 7 O at 2.08 to 2.47 Å. One Sn lies on a 7-fold site of Hf, with 7 O at 2.02 to 2.39 Å. Those two atoms are 3.35 Å apart.", "relaxation_is_a_rough_one_from_an_extended_curve_in": "HSE06, DD-r²SCAN and HISS", "relaxation_energy_eV": {"HSE06": 1.02, "DD-r²SCAN": 1.11, "HISS": 1.29}, "phonon_energy_meV": {"HSE06": 25, "DD-r²SCAN": 25, "HISS": 26}, "Huang_Rhys_factor": {"HSE06": 33.0, "DD-r²SCAN": 36.0, "HISS": 42.0}}, {"charge": 0, "net_spin_μB": 1, "structure_in_HSE06": "One In lies on a 7-fold site of Hf, with 7 O at 2.09 to 2.46 Å. One Sn lies on a 7-fold site of Hf, with 7 O at 2.03 to 2.40 Å. Those two atoms are 3.42 Å apart.", "relaxation_energy_eV": {"HSE06": 1.17, "DD-r²SCAN": 1.26, "HISS": 1.39}, "phonon_energy_meV": {"HSE06": 28, "DD-r²SCAN": 26, "HISS": 27}, "Huang_Rhys_factor": {"HSE06": 35.0, "DD-r²SCAN": 41.0, "HISS": 44.0}}], "electron_capture": {"reaction": "In_Hf–Sn_Hf(+1) + e⁻ → In_Hf–Sn_Hf(0)", "centre": "attractive", "energy_released_eV": {"HSE06": 5.34, "DD-r²SCAN": 5.74, "HISS": 5.74}, "barrier_rests_on_an_extended_curve_in": "HSE06, DD-r²SCAN and HISS", "barrier_on_the_curves_eV": {"HSE06": "over 2.5", "DD-r²SCAN": "over 2.5", "HISS": "over 2.5"}, "Marcus's_barrier_eV": {"HSE06": "over 2.5", "DD-r²SCAN": "over 2.5", "HISS": "over 2.5"}, "emitted_light_eV": {"HSE06": 4.17, "DD-r²SCAN": 4.48, "HISS": 4.35}, "its_width_at_0_K_eV": {"HSE06": 0.49, "DD-r²SCAN": 0.5, "HISS": 0.52}, "doubts_on_the_cross_section": "In HSE06 the capture releases over three times its relaxation energy, where one vibration gives far too little, and other routes usually take over. An attractive centre often captures much faster through its hydrogen-like states.", "direct_multiphonon_cross_section_at_300_K_cm²": {"HSE06": "under 1e-24", "DD-r²SCAN": "under 1e-24", "HISS": "under 1e-24"}, "in_HSE06": {"coupling_eV_per_u½Å": 0.015, "coupling_taken_at": "In_Hf–Sn_Hf(+1)", "Sommerfeld_factor_at_300_K": 10.0}}, "hole_capture": {"reaction": "In_Hf–Sn_Hf(0) + h⁺ → In_Hf–Sn_Hf(+1)", "centre": "neutral", "energy_released_eV": {"HSE06": 0.38, "DD-r²SCAN": 0.84, "HISS": 0.84}, "barrier_rests_on_an_extended_curve_in": "HSE06, DD-r²SCAN and HISS", "barrier_on_the_curves_eV": {"DD-r²SCAN": 0.02, "HISS": 0.05}, "Marcus's_barrier_eV": {"HSE06": 0.12, "DD-r²SCAN": 0.02, "HISS": 0.05}, "absorbed_light_that_frees_the_carrier_eV": {"HSE06": 1.55, "DD-r²SCAN": 2.1, "HISS": 2.23}, "doubts_on_the_cross_section": "A value over 1.4e-14 cm² passes what s-wave scattering allows at 300 K, so it only shows that the capture is very fast.", "direct_multiphonon_cross_section_at_300_K_cm²": {"HSE06": 1.1e-15, "DD-r²SCAN": 5.6e-14, "HISS": 1.8e-14}, "its_range_among_the_hybrids_in_decades": 1.7, "in_HSE06": {"coupling_eV_per_u½Å": 0.044, "coupling_taken_at": "In_Hf–Sn_Hf(+1)", "Sommerfeld_factor_at_300_K": 1.0, "coefficient_at_300_K_cm³_per_s": 7.3e-09, "cross_section_cm²": {"150 K": 2.8e-16, "450 K": 2.1e-15}, "its_activation_energy_near_300_K_eV": 0.05}}, "agreement_between_methods": {"the_level_lies": {"in the gap's lower half": "HSE06, DD-r²SCAN and HISS"}, "the_lower_barrier_on_the_curves_is": {"the hole's": "HSE06, DD-r²SCAN and HISS"}, "the_electron's_capture_is": {"inverted": "HSE06, DD-r²SCAN and HISS"}, "the_hole's_capture_is": {"not inverted": "HSE06, DD-r²SCAN and HISS"}, "range_of_λ_among_the_hybrids_as_percent_of_its_mean": 20}, "atoms_in_HSE06": {"orbital_that_takes_the_carrier": "By Löwdin's projections at x = 0.5 and one k-point, which can make like atoms differ, it has 61% on O9 (mostly p) and 10% on O14 (mostly p), and 6% on the half of the atoms that is furthest from the defect.", "bonds_and_near_distances_that_change_most_Å_from_+1_to_0": ["Hf1–O9 2.300 → 2.134", "Hf2–O9 2.143 → 2.022", "O9–In1 2.213 → 2.104", "Hf2–O15 2.163 → 2.262", "Hf2–O16 2.087 → 2.183", "O5–In1 2.175 → 2.249"], "columns": "atom | place at x = 0, in Å from the defect's middle | move to x = 1, in Å | moments at x = 0 and 1, in μB | Bader charges likewise", "nearest_atoms": ["In1 | 1.29 0.12 -1.06 | 0.08 0.06 -0.04 | 0.02 0.01 | 2.04 2.04", "Sn1 | -1.29 -0.12 1.06 | 0.02 0.01 -0.02 | 0.00 0.00 | 2.63 2.62", "O1 | -3.00 0.94 0.80 | 0.01 0.00 0.00 | 0.00 0.00 | -1.34 -1.34", "O2 | -2.41 -1.64 1.84 | 0.01 0.01 -0.01 | 0.00 0.00 | -1.34 -1.35", "O3 | 3.17 -0.71 -0.76 | 0.00 -0.10 0.05 | 0.07 0.03 | -1.31 -1.33", "O4 | 0.67 -1.26 -2.52 | 0.02 0.02 -0.01 | 0.00 0.00 | -1.38 -1.38", "O5 | 0.23 -1.30 0.19 | 0.02 0.02 -0.02 | 0.00 0.00 | -1.36 -1.36", "O6 | -0.62 1.26 2.51 | 0.00 0.00 0.00 | 0.00 0.00 | -1.38 -1.38", "O7 | -2.02 -0.82 -0.80 | 0.00 0.01 -0.01 | 0.00 0.00 | -1.35 -1.35", "O8 | -0.16 1.40 -0.06 | 0.00 0.01 0.00 | 0.02 0.02 | -1.36 -1.36", "O9 | 2.57 1.82 -1.67 | -0.04 -0.01 -0.08 | 0.79 0.02 | -0.83 -1.33", "O10 | 0.27 1.34 -2.76 | -0.07 0.01 -0.01 | 0.00 0.00 | -1.39 -1.39", "O11 | -0.09 -1.26 2.79 | 0.01 0.01 0.00 | 0.00 0.00 | -1.39 -1.39", "O12 | 2.16 0.93 1.11 | 0.02 0.01 -0.01 | 0.57 0.59 | -0.98 -0.97", "Hf1 | 1.79 2.46 -3.73 | 0.02 -0.04 0.07 | 0.00 0.00 | 2.77 2.77", "O13 | 2.99 0.94 -4.35 | 0.01 0.00 -0.06 | 0.03 0.00 | -1.35 -1.36", "Hf2 | 4.41 2.91 -1.49 | -0.15 -0.07 -0.01 | 0.00 0.00 | 2.76 2.77", "O14 | 3.08 4.27 -0.78 | 0.04 0.11 -0.01 | 0.08 0.00 | -1.32 -1.36", "O15 | 5.44 3.92 0.12 | -0.02 -0.02 0.01 | 0.00 0.00 | -1.41 -1.41", "O16 | 5.89 4.00 -2.49 | -0.04 -0.03 0.00 | 0.00 0.00 | -1.40 -1.41"]}, "curves_in_HSE06": {"columns": "x | Q in u½Å | the cell's energy in eV above its own minimum, of In_Hf–Sn_Hf(+1) | of In_Hf–Sn_Hf(0). Brackets mark a point that the curve leaves out, as one charge's electrons are changing their state there or before it, and a dash one that wasn't obtained.", "points": ["-1.78 | -5.73 | 2.586 | –", "-1.30 | -4.20 | 1.397 | –", "-0.85 | -2.76 | 0.603 | –", "-0.43 | -1.38 | 0.150 | (1.461)", "0.00 | 0.00 | 0.000 | 0.883", "0.25 | 0.81 | 0.048 | 0.515", "0.50 | 1.61 | 0.182 | 0.235", "0.75 | 2.42 | (0.352) | 0.060", "1.00 | 3.23 | (0.407) | 0.000", "1.38 | 4.47 | (0.554) | 0.150", "1.76 | 5.68 | (0.995) | 0.614", "2.13 | 6.89 | (1.770) | 1.415", "2.51 | 8.11 | (2.945) | 2.618"]}, "host_crystal": {"primitive_cell_Å": ["5.1136 0.0000 -0.0068", "0.0000 5.1816 0.0000", "-0.8647 0.0000 5.2237"], "supercell_matrix": [[-1, 2, -1], [1, 2, 1], [2, -1, -1]], "nearest_image_Å": 12.4, "means_over_directions_in_r²SCAN": {"optical_permittivity": 4.55, "static_permittivity": 17.6, "mean_longitudinal_optical_phonon_meV": 83}, "masses_of_one_band_and_valley_in_HSE06": {"electron": {"density_of_states": 1.6, "harmonic_mean": 1.3}, "hole": {"density_of_states": 3.1, "harmonic_mean": 2.7}}}, "notes_on_the_results": {"notes_with_values_in_HSE06_unless_they_name_another_method": ["The search for starts, in HSE06 or r²SCAN, met a state well under its own lowest In_Hf–Sn_Hf(+1), at this charge or another, in which the host had rearranged further or another defect had formed. That state wasn't taken as a start.", "This In_Hf–Sn_Hf(0) lies 0.03 eV above the lowest that was found at that charge. The level between the two charges' lowest states is at 0.35 eV from the valence band's edge.", "The search for starts, in HSE06 or r²SCAN, met a state well under its own lowest In_Hf–Sn_Hf(0), at this charge or another, in which the host had rearranged further or another defect had formed. That state wasn't taken as a start.", "In r²SCAN a carrier spread over the cell on relaxing, so there are no values.", "With no defect, this host traps two holes in HSE06 as an O–O bond, and this level is little deeper than that, if at all. "]}, "run_times": ["HSE06 relaxation and search for lower electronic states in our DFT code, 3 runs (144 atoms): 37 to 56 s each on one H100.", "HSE06 in our DFT code: both charges' relaxations, the points of both curves, and the searches for lower electronic states (144 atoms): 331 s on one H100.", "HSE06 relaxation of the perfect supercell, and band edges in the primitive cell, in our DFT code (144 atoms): 19 s on one H200.", "HSE06 electron–phonon couplings with the band edges in our DFT code (144 atoms): 135 s on one H100.", "DD-r²SCAN in our DFT code: both charges' relaxations, the points of both curves, and the searches for lower electronic states (144 atoms): 579 s on one H100.", "DD-r²SCAN relaxation of the perfect supercell, and band edges in the primitive cell, in our DFT code (144 atoms): 17 s on one H200.", "HISS in our DFT code: both charges' relaxations, the points of both curves, and the searches for lower electronic states (144 atoms): 615 s on one H100.", "HISS relaxation of the perfect supercell, and band edges in the primitive cell, in our DFT code (144 atoms): 49 s on one H200.", "r²SCAN in our DFT code: both charges' relaxations, the points of both curves, and the searches for lower electronic states (144 atoms): 2,074 s on 32 vCPUs (Intel Xeon 6975P-C).", "r²SCAN relaxation of the perfect supercell, and band edges in the primitive cell, in our DFT code (144 atoms): 20 s on 32 vCPUs (AMD EPYC)."]}